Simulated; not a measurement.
{"formula": "AgTa4S8", "space_group": "P6_3/mmc", "property": "optical response and colour of a metal", "method": {"name": "r²SCAN", "program": "dft", "known_error": "In our tests on 21 metals, its reflectance near 633 nm missed the measured one by 4 percentage points in the median, but by 19 to 28 in copper, TiN and AuAl₂, and in an earlier test by 38 in VN."}, "notes": ["The spectrum is that of independent particles, without local fields or spin–orbit coupling. The free electrons' damping isn't calculated, but taken as 0.1 eV. The transitions between bands are smeared by 0.1 eV, and their lifetimes, which would smooth peaks and dips, are left out.", "A reflectance is a flat surface's at normal incidence, and the colour is that of its mirror reflection in daylight. They and ε are means over polarisations. The film is free-standing and has that mean ε, and the sunlight is AM1.5G. The sphere is far smaller than the wavelength, and a value for a range is a mean over photon energy.", "The lowest plasmon is taken as the first energy at which ε₁ rises through zero with an ε₂ under 2, or under 5 if that zero is sharp. The strongest peak of energy loss can lie far higher."], "structure": {"cell": {"a": 6.705, "c": 13.33}, "sites": [["Ag", "2a", 0, 0, 0], ["Ta", "2b", 0, 0, 0.25], ["Ta", "6h", 0.4921, 0.9842, 0.25], ["S", "4f", "1/3", "2/3", 0.1287], ["S", "12k", 0.1701, 0.3402, 0.6359]], "relaxed_in": "r²SCAN", "starting_structure": "a guess, made by putting other elements into another crystal's structure, and relaxing or resizing it with learned potentials"}, "values": {"unscreened_plasma_energy_of_free_electrons_eV": 2.1, "least_unscreened_plasma_energy_over_polarisations_eV": 0.73, "polarisation_of_plasmon_and_onset": "across c", "lowest_plasmon_eV": 1.2, "interband_onset_eV": null, "width_of_clear_window_above_plasmon_eV": 0.0, "reflectance_percent": {"450 nm": 29, "550 nm": 25, "633 nm": 23, "650 nm": 22}, "permittivity_at_633_nm": {"ε1": 7.6, "ε2": 2.0}, "interband_ε2": {"0.5 eV": 22, "0.75 eV": 9.7, "1 eV": 6.5, "1.25 eV": 2.5, "1.5 eV": 1.7, "2 eV": 2.0, "3 eV": 6.1, "5 eV": 9.5}, "colour_CIELAB": {"L*": 57, "a*": -1, "b*": -6, "C*": 6}, "sunlight_absorbed_by_an_opaque_piece_percent": 71, "daylight_through_a_10_nm_film_percent": 68, "width_of_hyperbolic_range_eV": 0.0, "absorption_of_a_small_sphere_in_water_um2_per_um3": {"400 to 700 nm": 4.7, "700 to 1350 nm": 9.0}, "mean_interband_ε2_from_800_to_2500_nm": 7.0}, "ground_state": {"method": "r²SCAN", "program": "dft", "energy_above_hull_meV_per_atom": 0, "magnetic_order": "none"}, "notes_on_the_results": {"notes": ["The free electrons' plasma energy is 2.10 eV (2.5 across c and 0.7 along c). The plasmon is given for light polarised across c, where the crystal conducts best. With the transitions between bands, the lowest plasmon lies at 1.20 eV, where that polarisation's ε₁ rises through zero and ε₂, with the free electrons' part, is 1.6. By axis, the lowest plasmons are: 1.20 eV across c and none under 8 eV (a zero at 0.16 eV is too damped) along c.", "Up to 8 eV, the mean ε₂ of the transitions between bands has local peaks of 7.9 at 3.8 eV and 10 at 6.0 eV. For light polarised across c, the ε₂ of the transitions between bands is already over 1 at 0.3 eV, the lowest energy that is looked at, so no onset is given. But it falls under 1 higher up. Counting only energies below 5 eV, it stays there longest from 1.27 eV, and that stretch ends at 1.54 eV. It is over 1 at the plasmon, so no clear window, in which it would stay under 1, opens there.", "Between 0.5 and 5 eV, a small sphere of it in water absorbs with its most prominent peak at 1.10 eV, where its cross-section for each volume is 31 μm² per μm³ and ε is −2.8 + 2.6i for the polarisation that absorbs most. The sphere's plasmon needs ε₁ near −3.5 and a small ε₂.", "From 0.3 eV, the lowest energy that is looked at, to 1.19 eV, ε₁ is negative for one polarisation and positive for another, and that is the widest of several such stretches. But to count as hyperbolic it has to be larger in size than ε₂ in both, and no such range is 0.05 eV wide. Within that stretch it comes nearest at 0.72 eV, where ε is −12 + 14i across c and 13 + 6.8i along c."]}, "run_times": {"this_property": ["r²SCAN single point with independent-particle optics (26 atoms, 196 k-points, 309 bands, k·p interpolation between the k-points): 67 s on 16 vCPUs (AMD EPYC)."]}}